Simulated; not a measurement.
{"formula": "CsZnAuS2", "space_group": "Cmme", "property": "refractive index and optical absorption", "method": {"name": "r²SCAN+rVV10 by independent particles, moved to HSE06's gap, without excitons, local fields, phonons or spin–orbit coupling", "program": "dft", "known_error": "In our tests on 54 crystals with direct gaps over 1.2 eV, it missed the refractive index measured below the gap by 3% on average, while Abbe numbers were about a quarter too high, and absorption near the edge was often only half the measured."}, "notes": ["If p, d or f levels of Au form a band edge, spin–orbit coupling mixes them, which can brighten a weak or forbidden transition, though not one that parity forbids, and can shrink the spread between polarisations.", "The onsets share the error of HSE06's gap. In our tests on 150 semiconductors to which it gave 1 to 4 eV, HSE06 missed the measured gap by 0.3 eV on average, and was up to about 1 eV too narrow in ionic ones.", "Coordinates of k are in the reciprocal axes of the conventional cell.", "The remaining notes are on the crystal's structure and ground state.", "The gap in r²SCAN+rVV10 is typically 20 to 30% too narrow, by our tests.", "With spin–orbit coupling a gap in r²SCAN+rVV10 is usually too narrow, so it needn't be nearer the real one than the gap without."], "caution": "Some of these results are doubtful; see the notes after them.", "structure": {"cell": {"a": 6.083, "b": 13.273, "c": 6.344}, "sites": [["Cs", "4g", 0, 0.25, 0.2669], ["Zn", "4a", 0.25, 0, 0], ["Au", "4d", 0, 0, 0.5], ["S", "8m", 0, 0.0992, 0.8027]], "relaxed_in": "r²SCAN+rVV10", "starting_structure": "a calculated one, made by putting other elements into a structure from the Materials Project or the Crystallography Open Database and relaxing it with the learned potential PET-OMat"}, "values": {"refractive_index_at_long_wavelengths": 2.31, "electronic_permittivity": 5.32, "refractive_index_at_589_nm": 2.45, "refractive_index_at_589_nm_by_polarisation": {"along a": 2.59, "along b": 2.26, "along c": 2.47}, "birefringence_at_long_wavelengths": 0.204, "birefringence_at_589_nm": 0.33, "abbe_number": null, "onset_of_direct_absorption_at_1_per_μm_eV": 2.8, "onset_above_band_gap_eV": 0.07, "onset_of_direct_absorption_at_10_per_μm_eV": 3.54, "direct_absorption_at_589_nm_per_μm": 0, "efficiency_of_an_ideal_solar_cell_0.5_μm_thick_by_direct_absorption_percent": 7.1}, "ground_state": {"method": "r²SCAN+rVV10", "program": "dft", "energy_above_hull_meV_per_atom": 0, "magnetic_order": "none"}, "notes_on_the_results": {"notes": ["Every transition is moved up by 0.54 eV, which makes the least direct gap 2.75 eV, as in HSE06. That is also its band gap, to within 0.02 eV.", "The transition across r²SCAN+rVV10's least direct gap, at the zone-boundary point k = (0, 1, 0), is weak: its Kane energy 2|p|²/m is 0.49 eV, as a mean over polarisations (0.00 along a, 0.00 along b and 1.5 along c). The first transition at that point whose mean Kane energy is 1 eV or more lies 0.04 eV higher.", "Some polarisation reaches 1 per μm at 2.78 eV, and at 3.28 eV all of them do, a spread of 0.50 eV. By axis, it is first reached at 2.78 eV along a, 3.28 eV along b and 2.89 eV along c.", "Up to 10 eV, the mean ε₂, smoothed by 0.1 eV, has a peak of 8.7 at 6.4 eV.", "The mean index rises by 0.1431 from 656 to 486 nm, for an Abbe number of 10.1, which doesn't count, since the crystal absorbs at or near those wavelengths.", "Sunlight (AM1.5G) offers 3.7 mA/cm² above the band gap of 2.73 eV, of which a film 500 nm thick on a mirror, with no reflection at its front, absorbs 3.2. With only the radiative loss of a perfect absorber with that gap, a film's efficiency would be 7.1%.", "Spin–orbit coupling, which is left out, narrows the least direct gap by 0.23 eV, and may move the onsets by as much."]}, "run_times": {"this_property": ["HSE06 single point with band energies (10 atoms, 36 k-points, bands at 3 k-points): 9 s on 16 vCPUs (AMD EPYC).", "r²SCAN+rVV10 single point with independent-particle optics (10 atoms, 96 k-points, 48-point k-mesh for the optics, 99 bands, k·p interpolation between the k-points): 33 s on 4 vCPUs (AMD EPYC).", "r²SCAN+rVV10 single point with independent-particle optics (10 atoms, 96 k-points, 1 k-point for the optics, 19 empty bands): 22 s on 4 vCPUs (AMD EPYC).", "Together these used 6.1 vCPU-minutes."]}}